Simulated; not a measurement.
{"formula": "Yb6TeO12", "space_group": "R-3", "property": "Bader charges", "method": {"name": "r²SCAN, with Bader's analysis of the density", "program": "our DFT code", "known_error": "In our tests on over 100 crystals, our DFT code's and VASP's mean charges of an element differed by 0.01 e in the median, and by about 0.3 e at most, in perchlorates, where our DFT code's match a calculation with all the electrons."}, "notes": ["A Bader charge is not an oxidation state: in a salt it's usually smaller, and in an alloy it also counts how the atoms share the space.", "Our own script averages the atoms' charges, and gives any maximum of the density on a bond between two like atoms of a non-metal or metalloid to those atoms.", "The values leave out spin–orbit coupling.", "The remaining notes are on the crystal's structure and ground state.", "r²SCAN binds trivalent Yb too weakly, by about 0.6 eV for each Yb atom beyond its usual error, and divalent YbCl₂ by 0.4, in our tests against measurement. It also puts Yb's filled 4f levels too high, which narrows the gap of a compound of divalent Yb or closes it.", "Beside the open 4f shell of trivalent Ce, Eu or Yb, the gap in r²SCAN usually opens at the 4f levels, and was 4 to 8 times too narrow in our tests on five oxides.", "With spin–orbit coupling a gap in r²SCAN is usually too narrow, so it needn't be nearer the real one than the gap without.", "r²SCAN can choose the wrong magnetic order, or give one to a crystal that really has none."], "caution": "The crystal's structure or ground state is in some doubt; see the notes after the results.", "values": {"mean_charges_e": {"Yb": 2.15, "Te": 3.41, "O": -1.36}, "mean_basin_volumes_Å3": {"Yb": 12.2, "Te": 8.7, "O": 13.6}}, "structure": {"cell": {"a": 9.625, "c": 9.191}, "sites": [["Yb", "18f", 0.0419, 0.2537, 0.6452], ["Te", "3a", 0, 0, 0], ["O", "18f", 0.0314, 0.2234, 0.4003], ["O", "18f", 0.0418, 0.188, 0.8882]], "relaxed_in": "r²SCAN", "starting_structure": "a guess, made by putting other elements into another crystal's structure, and relaxing or resizing it with learned potentials"}, "ground_state": {"method": "r²SCAN", "program": "our DFT code", "energy_above_hull_meV_per_atom": 0, "magnetic_order": "antiferromagnetic", "kind_of_order_is_decided_in_this_method": false}, "notes_on_the_results": {"notes": ["The remaining notes are on the crystal's structure and ground state.", "The magnetic order is undecided, since the lowest states are too close to rank with confidence.", "The ground state's band edges weren't searched for again with spin–orbit coupling, so its gap with that may be too wide."]}, "run_times": {"this_property": ["Our DFT code, r²SCAN single point with Bader charges (38 atoms, 80 k-points, spin-polarised): 6.0 min on 16 vCPUs (Intel Xeon)."]}}